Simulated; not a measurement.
{"formula": "Ba5Ag4In", "space_group": "P4/mmm", "property": "Bader charges", "method": {"name": "r²SCAN, with Bader's analysis of the density", "program": "our DFT code", "known_error": "In our tests on over 100 crystals, our DFT code's and VASP's mean charges of an element differed by 0.01 e in the median, and by about 0.3 e at most, in perchlorates, where our DFT code's match a calculation with all the electrons."}, "notes": ["A Bader charge is not an oxidation state: in a salt it's usually smaller, and in an alloy it also counts how the atoms share the space.", "Our own script averages the atoms' charges, and gives any maximum of the density on a bond between two like atoms of a non-metal or metalloid to those atoms.", "Electrons between the atoms, as in an electride, count as an atom's unless the density has a maximum there."], "values": {"mean_charges_e": {"Ba": 1.13, "Ag": -1.11, "In": -1.19}, "mean_basin_volumes_Å3": {"Ba": 30.5, "Ag": 37.9, "In": 44.9}}, "structure": {"cell": {"a": 4.098, "c": 20.78}, "sites": [["Ba", "1a", 0, 0, 0], ["Ba", "2g", 0, 0, 0.1953], ["Ba", "2g", 0, 0, 0.3929], ["Ag", "2h", 0.5, 0.5, 0.0975], ["Ag", "2h", 0.5, 0.5, 0.2922], ["In", "1d", 0.5, 0.5, 0.5]], "relaxed_in": "r²SCAN", "starting_structure": "a calculated one from the Alexandria database"}, "ground_state": {"method": "r²SCAN", "program": "our DFT code", "energy_above_hull_meV_per_atom": 42, "magnetic_order": "none"}, "run_times": {"this_property": ["Our DFT code, r²SCAN single point with Bader charges (10 atoms, 288 k-points): 46 s on 4 vCPUs (AMD EPYC)."]}}